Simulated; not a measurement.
{"formula": "FeGe(BO3)2", "space_group": "P-1", "property": "magnetic ground state among collinear orders", "method": {"name": "r²SCAN+U (U = 2.5 eV on Fe)", "program": "dft", "known_error": "On oxides and halides with a U in our tests, it told rightly whether a magnet has a net moment or is an antiferromagnet in 158 of 184, missed measured ordered moments by 0.3 μB on average, and gave an order to 10 of 11 that really have none. Its competing phases and elements may have used one too. Put on one zero, their energies agreed within 0.13 meV per atom in nine of ten, but about one magnetic run in fifty ended in another state."}, "notes": ["The moments are spins alone, and a site's is that within a sphere whose radius is about 0.4 of its atom's shortest bond.", "The crystal's structure is within 0.1 Å of space group R-3.", "In our tests on oxides, the gap in r²SCAN with a U missed measured ones by 0.5 eV on average, and was about as often too wide as too narrow.", "The nearest spins form triangles, whose three spins can't all be opposed. So a non-collinear order, which this search leaves out, may be lower.", "With a U, an order of the d orbitals can distort a crystal far more than it really does."], "caution": "Some of these results are doubtful; see the notes after them.", "structure": {"cell": {"a": 4.593, "b": 4.599, "c": 5.547, "alpha": 90.24, "beta": 114.19, "gamma": 119.76}, "sites": [["Fe", "1a", 0, 0, 0], ["Ge", "1g", 0, 0.5, 0.5], ["B", "2i", 0.48, 0.2399, 0.7214], ["O", "2i", 0.1995, 0.9318, 0.7286], ["O", "2i", 0.2049, 0.7321, 0.273], ["O", "2i", 0.4559, 0.526, 0.727]], "relaxed_in": "r²SCAN+U (U = 2.5 eV on Fe)", "starting_structure": "a calculated one from the Alexandria database"}, "values": {"magnetic_order": "antiferromagnetic", "kind_of_order_is_decided_in_this_method": true, "net_moment_μB_per_formula_unit": 0.0, "site_moments_μB": {"Fe": [3.53, -3.53]}, "list_of_orders": [{"order": "the ground state's order (spins opposed in 2/3 of the Fe–Fe pairs at 4.60 Å, all at 5.55 Å and half at 5.56 Å)", "energy_meV_per_magnetic_atom": -0.7}, {"order": "spins opposed in 2/3 of the Fe–Fe pairs at 4.60 Å, all at 5.55 Å and none at 5.56 Å", "energy_meV_per_magnetic_atom": -0.4}, {"order": "spins opposed in 2/3 of the Fe–Fe pairs at 4.60 Å, none at 5.55 Å and half at 5.56 Å", "energy_meV_per_magnetic_atom": -0.4}, {"order": "spins opposed in none of the Fe–Fe pairs at 4.60 Å, all at 5.55 Å and all at 5.56 Å", "energy_meV_per_magnetic_atom": -0.2}, {"order": "parallel spins", "energy_meV_per_magnetic_atom": 0}]}, "ground_state": {"method": "r²SCAN+U", "program": "dft", "energy_above_hull_meV_per_atom": 0}, "notes_on_the_results": {"notes": ["By their coarse meshes of k-points, the list's energies can be several meV off.", "The lowest orders that were compared lie within 1 meV per magnetic atom of each other, so in this method the crystal would order only below about 10 K, if at all, unless other pairs of spins couple more strongly.", "The crystal's relaxation began in space group R-3 with 10 atoms in the primitive cell, and didn't keep that symmetry.", "Spins are opposed in 2/3 of the Fe–Fe pairs at 4.60 Å and in all at 5.55 Å. The spins form alternating (0 1 −1) layers, 3.5 Å apart.", "This is the lowest state found from nine collinear starts. The list's distances and energies, per Fe, are from rougher runs with fewer k-points, on the structure relaxed from parallel spins. With the full k-points, and relaxed only where that promised a gain, this state lies 0.7 meV per Fe below parallel spins. Relaxing this order promised next to no gain, so its structure is the one to which the parallel start relaxed. The list leaves out further states, from −0.1 up.", "The electrons with a U may settle in several states, and this is the lowest that a search found in this cell. The orbitals with a U have less symmetry than the starting structure, and the atoms were free to follow. A run that starts from free atoms' orbitals, with high parallel spins, ends instead in a metal. That lies 86 meV per atom above the lowest state that a search of the orbitals finds, with both on a starting guess that a learned potential had relaxed and DFT hadn't."]}}